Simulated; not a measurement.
{"formula": "Na2Sr3PuO6", "space_group": "C2/m", "property": "effective masses", "method": {"name": "r²SCAN without spin–orbit coupling or phonons, as the bare bands' conductivity masses, averaged over each edge's carriers at 300 K", "program": "The DFT code and BoltzTraP2 26.3.1"}, "notes": ["A carrier's mass is the harmonic mean over directions.", "The distance to the next band is the least at one k-point, among the states within 0.1 eV of the edge.", "The masses are averaged over magnetic domains.", "The moments are held in their order, which a real crystal may have lost at 300 K. Another order, even of nearly the same energy, can halve or double a heavy mass.", "In reality an actinide's 5f bands are much changed by spin–orbit coupling and by correlation, which are left out, so the figures for any edge that is made of them are only a rough guide.", "The remaining notes are on the crystal's structure and ground state.", "A partly filled 5f shell has several states in r²SCAN, and a calculation can end in one that is up to 0.1 eV per atom above the lowest, with another gap and another ranking of the magnetic orders.", "r²SCAN puts the filled 5f levels of plutonium too high and the empty ones too low, so the real gap may be much wider than r²SCAN's, as it was by 1.5 to 2 eV in our tests of three dioxides.", "r²SCAN can choose the wrong magnetic order, or give one to a crystal that really has none."], "caution": "Some of these results are doubtful; see the notes after them.", "structure": {"cell": {"a": 6.135, "b": 10.59, "c": 6.071, "beta": 109.41}, "sites": [["Na", "4g", 0, 0.1656, 0], ["Sr", "2c", 0, 0, 0.5], ["Sr", "4h", 0, 0.326, 0.5], ["Pu", "2b", 0, 0.5, 0], ["O", "4i", 0.2835, 0, 0.2395], ["O", "8j", 0.2306, 0.3496, 0.2393]], "relaxed_in": "r²SCAN", "starting_structure": "a calculated one from the Alexandria database"}, "values": {"electron_mass_mₑ": 17, "electron_masses_by_direction_mₑ": {"at 9° from [101]": 9.3, "along b": 26, "at 9° from [10−1]": 32}, "electron_density_of_states_mass_mₑ": 10, "effective_density_of_conduction_states_at_300_K_per_cm3": 8.5e+20, "distance_to_the_next_conduction_band_of_its_spin_eV": 0.48, "hole_mass_mₑ": 15, "hole_masses_by_direction_mₑ": {"at 14° from the normal to the ab plane": 9.5, "at 14° from a": 19, "along b": 26}, "hole_density_of_states_mass_mₑ": 9.2, "effective_density_of_valence_states_at_300_K_per_cm3": 7e+20, "distance_to_the_next_valence_band_of_its_spin_eV": 0.12}, "ground_state": {"method": "r²SCAN", "program": "dft", "energy_above_hull_meV_per_atom": 27, "magnetic_order": "antiferromagnetic", "kind_of_order_is_decided_in_this_method": false}, "notes_on_the_results": {"notes": ["The gap of these bands, 1.25 eV, is well under HSE06's, 3.40, so their edges may be other states than the real ones, or have other shapes.", "The magnetic cell is twice as large as the crystal's primitive cell. That folds the bands, so the next band can be the same one, brought from another wavevector.", "The remaining notes are on the crystal's structure and ground state.", "The ground state's moments on plutonium are the spins alone, without the orbital moments that spin–orbit coupling brings. The real moments on plutonium, and their order, may be quite different, or they may vanish.", "The magnetic order is undecided, since the lowest states are too close to rank with confidence.", "The gap depends on the order: in r²SCAN and on the same k-points, another state, with a net moment of 4.0 μB per formula unit, has a gap that is 0.10 eV narrower."], "on_the_method": {"known_error": "We have no test on magnets or on bands as narrow as its electrons' and holes', whose masses depend strongly on the functional, and whose real carriers often hop as small polarons."}}, "run_times": {"this_property": ["r²SCAN single point with band energies, 4 runs (24 atoms, 108 k-points, spin-polarised): from 2.9 min (bands at 76 k-points) to 7.5 min (bands at 320 k-points) on 16 vCPUs (Intel Xeon), summing to 21 min.", "BoltzTraP2, band interpolation and Boltzmann transport (24 atoms, 8 bands, 282 irreducible k-points): 4 s on 4 vCPUs (AMD EPYC).", "Together these used 5.6 vCPU-hours."]}}